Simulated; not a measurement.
{"material": "amorphous SiO₂/largely crystalline HfO₂ with an oxide layer of 50% Li and 50% Sn, at 3.6×10¹⁴ cations/cm²", "family": "thinner and thicker dipole layers between amorphous silica and largely crystalline hafnia", "design": {"dopant": "Sn", "codopant": "Li", "share": 50, "cations": 4}, "added_cations_1e14_per_cm2": {"Li": 1.81, "Sn": 1.81}, "method": "Learned potentials made this structure. NEP89 quenched the two films, and PET-MAD relaxed them, and then, with every mass set to 25 u, melted the middle of the stack at 5000 K, held it at 3200 K for 4.5 ps, cooled it to 1400 K in 9 ps and then to 100 K, and relaxed it. r²SCAN at 500 eV (PAW, Γ point, dipole correction) then relaxed it for up to 12 steps, towards 0.12 eV/Å. Atoms tagged 0 stayed where the potentials put them, and those tagged 2 moved as one body. The undoped stacks' and crystalline oxides' values were calculated beforehand in the DFT code, with the same PAW files. A threshold shift is the vacuum step of a blank, which is the same stack with a layer of HfO₂, less this stack's. The blank's layer has as many cations as this one. What HSE06 adds to the blank is taken from a blank with eight. No cell was tested for whether bonds still join the silica to the hafnia.", "check_against_measurements": "At this dose the method failed its check. With La, Al and Y, mean shifts from the blank were 0.165 V off, where predicting no shift gives 0.166, though the three came out in the measured order. From the stack with no layer, which wasn't the check's zero, they were 0.05 V off. The measured values were interpolated or scaled from other doses, and the other elements and quantities are unchecked at this one. No measured shift was compared for Li. No measured shift was compared for Sn.", "limits": "There is no silicon channel, gate metal or fixed charge, and the layer was put at the interface by hand. The potentials have no explicit long-range electrostatics. PET-MAD's energies favour large dipoles more than r²SCAN's do, so it probably exaggerates differences between layers. The slab's free faces can set its gap. The melt's height is fixed by an assumed volume for each oxide, which the added thickness mostly repeats.", "note": "This is one small glass. Its step scatters from glass to glass by 0.6 to 1.2 V, depending on the layer, so only the mean of many is a prediction. A state's shares are as the DFT code divides it among the atoms, and another division would give other shares.", "zero_of_the_shifts": "The blank only adds HfO₂ to HfO₂, which should shift nothing, yet its vacuum step lies 0.21 ± 0.05 V from that of the stack with no layer, for an unknown cause. So the zero of these shifts is unsure by about that much, and those from the blank were mostly more negative than the measured ones.", "threshold_shift_of_all_cells_V": {"mean": -0.306, "standard_error": 0.077, "cells": 124, "mean_from_the_stack_with_no_layer": -0.094}, "r2SCAN": {"vacuum_step_hafnia_less_silica_eV": -1.298, "slab_gap_eV": 3.82, "highest_filled_state_shares": {"O": 0.95, "Si": 0.0, "Hf": 0.05, "Li": 0.0, "Sn": 0.0}, "lowest_empty_state_shares": {"O": 0.56, "Si": 0.04, "Hf": 0.08, "Li": 0.01, "Sn": 0.31}, "threshold_shift_V": -0.568, "largest_force_left_eV_per_angstrom": 0.319, "dopants": {"Li": {"effective_coordination_number": 3.78, "oxygen_bond_angstrom": 2.01, "share_of_its_oxygens_on_Si": 0.38, "share_of_its_oxygens_on_Hf": 1.0}, "Sn": {"effective_coordination_number": 4.11, "oxygen_bond_angstrom": 1.958, "share_of_its_oxygens_on_Si": 0.5, "share_of_its_oxygens_on_Hf": 0.5}}, "Si_O_Si_bridges": 42, "oxygens_on_one_Si": 12, "O_O_bonds": 0}, "structure_from_the_learned_potentials": {"cell_angstrom": [10.5, 10.5, 27.0], "elements": "O Si O O Si Si O O O O O Si O Si O Si O O Si O O O O Si Si O Si O Si O Si O O O Si Si O O Si O O O Si O Si O Si Si Si O O O Si Si O O O Si O O O O O O O Si O O O O O O O O O Hf Hf O O O O O O O O Hf O O O O O O O Hf O O O O O O Hf Hf O O O O Hf O Hf Hf O O O Hf Hf O O O O Hf O O O Hf O Hf O O O Hf Hf Hf O Hf O Hf O Hf Hf Hf Hf O O Hf Li Li O Sn O O Sn O O", "tags": "100000110010011000101101101111001010101110010001001100001110001000001010212211122222122112221212211112211111122111121221112122222222221111221111111111111", "positions_angstrom": [[8.267, 9.54, 9.593], [5.124, 1.172, 6.179], [5.323, 3.706, 8.517], [8.865, 1.651, 5.882], [7.66, 2.62, 6.401], [10.136, 1.412, 6.852], [5.939, 1.478, 15.241], [3.638, 0.431, 10.43], [8.237, 4.099, 6.149], [4.528, 6.225, 8.523], [10.163, 9.171, 11.739], [8.641, 9.618, 8.009], [7.549, 8.554, 5.158], [3.144, 1.022, 11.87], [2.816, 2.593, 11.724], [0.167, 6.698, 8.543], [8.772, 8.165, 7.307], [3.753, 8.69, 8.984], [2.886, 9.972, 9.346], [9.89, 0.076, 7.731], [8.836, 2.83, 10.312], [7.121, 4.122, 11.763], [0.75, 8.021, 7.747], [9.754, 7.602, 11.475], [0.685, 10.244, 11.098], [2.434, 0.303, 8.043], [7.25, 8.664, 10.518], [6.555, 9.202, 14.394], [2.205, 3.875, 10.949], [3.293, 4.396, 9.899], [5.025, 7.752, 8.568], [9.002, 6.321, 5.339], [6.367, 1.978, 10.298], [10.246, 2.674, 7.881], [6.554, 1.491, 16.764], [6.013, 2.256, 8.714], [6.326, 9.382, 11.653], [3.163, 4.462, 7.12], [10.238, 2.469, 9.597], [7.289, 0.096, 16.986], [7.773, 1.781, 12.698], [3.552, 1.296, 5.799], [1.809, 5.321, 6.818], [1.719, 0.287, 12.253], [9.44, 5.14, 6.367], [1.423, 5.681, 8.371], [2.34, 0.419, 6.433], [6.424, 4.646, 13.125], [8.935, 7.883, 5.699], [7.305, 10.165, 7.285], [1.572, 9.385, 10.063], [0.816, 5.551, 15.221], [4.047, 4.688, 8.512], [1.264, 8.144, 6.198], [5.156, 1.198, 7.817], [0.493, 4.634, 6.097], [6.234, 7.832, 9.603], [7.554, 2.621, 11.286], [0.086, 0.995, 10.243], [9.471, 5.82, 7.845], [0.996, 1.225, 6.028], [10.416, 8.448, 5.294], [9.936, 3.42, 13.304], [2.024, 6.709, 5.951], [6.22, 2.295, 5.689], [6.49, 9.203, 6.236], [7.465, 2.416, 8.005], [5.609, 8.139, 7.092], [10.348, 7.057, 10.065], [2.268, 9.375, 5.911], [0.861, 3.482, 10.135], [5.518, 10.246, 5.502], [4.414, 5.046, 21.792], [7.356, 4.23, 14.467], [6.899, 10.295, 20.025], [8.374, 3.295, 21.412], [6.627, 4.92, 16.39], [5.668, 8.47, 18.184], [0.182, 1.834, 18.109], [1.649, 3.292, 20.026], [4.417, 8.544, 21.789], [6.896, 3.296, 20.029], [9.621, 3.304, 19.824], [4.417, 1.545, 21.789], [5.522, 5.028, 18.19], [5.784, 5.046, 20.319], [4.374, 10.297, 19.832], [3.074, 7.096, 16.02], [6.264, 6.244, 13.106], [1.649, 6.792, 20.028], [1.974, 1.54, 21.839], [9.669, 1.547, 21.778], [7.689, 2.704, 16.677], [0.536, 5.042, 20.311], [4.915, 3.704, 16.094], [7.228, 8.546, 21.84], [1.974, 5.04, 21.841], [5.511, 1.743, 18.016], [0.342, 7.867, 17.494], [4.336, 9.665, 16.146], [9.44, 3.53, 17.751], [0.539, 8.541, 20.309], [4.37, 6.797, 19.834], [2.5, 2.476, 15.109], [3.791, 8.295, 13.359], [4.994, 3.924, 13.308], [2.832, 8.748, 15.003], [0.34, 4.941, 18.152], [6.651, 8.822, 16.354], [0.539, 1.541, 20.308], [7.23, 1.544, 21.839], [1.718, 10.172, 16.488], [5.873, 6.768, 16.192], [3.476, 10.179, 17.859], [1.354, 6.231, 16.93], [1.974, 8.543, 21.84], [9.918, 0.703, 15.295], [6.898, 6.795, 20.03], [1.652, 10.293, 20.023], [8.814, 2.435, 14.521], [2.842, 1.733, 17.687], [10.068, 6.662, 12.715], [9.667, 5.047, 21.785], [3.944, 3.432, 17.817], [9.669, 8.544, 21.78], [8.375, 6.793, 21.413], [4.369, 3.3, 19.834], [9.622, 6.796, 19.824], [7.227, 5.045, 21.842], [3.12, 3.291, 21.418], [8.375, 10.294, 21.41], [5.786, 1.544, 20.318], [9.625, 10.296, 19.824], [3.121, 10.291, 21.415], [2.972, 8.361, 18.268], [4.351, 2.466, 14.435], [10.181, 3.173, 15.916], [4.348, 6.91, 17.72], [3.121, 6.791, 21.418], [5.787, 8.546, 20.317], [1.113, 1.664, 16.319], [8.266, 5.178, 17.404], [2.968, 5.208, 17.771], [10.252, 9.198, 16.05], [6.404, 0.366, 13.169], [9.044, 6.914, 17.957], [8.138, 7.6, 11.336], [5.698, 8.083, 13.073], [1.902, 4.978, 12.085], [0.878, 8.457, 14.686], [0.464, 5.082, 13.389], [8.518, 8.234, 16.333], [4.235, 0.914, 13.06]]}, "structure_after_r2SCAN": {"cell_angstrom": [10.5, 10.5, 27.0], "elements": "O Si O O Si Si O O O O O Si O Si O Si O O Si O O O O Si Si O Si O Si O Si O O O Si Si O O Si O O O Si O Si O Si Si Si O O O Si Si O O O Si O O O O O O O Si O O O O O O O O O Hf Hf O O O O O O O O Hf O O O O O O O Hf O O O O O O Hf Hf O O O O Hf O Hf Hf O O O Hf Hf O O O O Hf O O O Hf O Hf O O O Hf Hf Hf O Hf O Hf O Hf Hf Hf Hf O O Hf Li Li O Sn O O Sn O O", "tags": "100000110010011000101101101111001010101110010001001100001110001000001010212211122222122112221212211112211111122111121221112122222222221111221111111111111", "positions_angstrom": [[8.32, 9.544, 9.582], [5.124, 1.172, 6.179], [5.323, 3.706, 8.517], [8.865, 1.651, 5.882], [7.66, 2.62, 6.401], [10.136, 1.412, 6.852], [5.649, 2.193, 14.849], [3.536, 0.499, 10.449], [8.237, 4.099, 6.149], [4.528, 6.225, 8.523], [10.13, 9.183, 11.74], [8.641, 9.618, 8.009], [7.549, 8.554, 5.158], [2.997, 1.105, 11.855], [2.685, 2.686, 11.762], [0.167, 6.698, 8.543], [8.772, 8.165, 7.307], [3.753, 8.69, 8.984], [2.867, 9.972, 9.351], [9.89, 0.076, 7.731], [8.807, 2.903, 10.215], [7.063, 4.44, 11.352], [0.75, 8.021, 7.747], [9.725, 7.595, 11.488], [0.613, 10.255, 11.075], [2.434, 0.303, 8.043], [7.254, 8.683, 10.454], [6.316, 9.721, 14.006], [2.144, 3.989, 10.918], [3.29, 4.369, 9.88], [5.025, 7.752, 8.568], [9.002, 6.321, 5.339], [6.32, 2.039, 10.287], [10.246, 2.674, 7.881], [6.319, 2.234, 16.335], [6.013, 2.256, 8.714], [6.253, 9.564, 11.36], [3.163, 4.462, 7.12], [10.226, 2.515, 9.579], [7.072, 0.837, 16.522], [7.581, 2.152, 12.578], [3.552, 1.296, 5.799], [1.809, 5.321, 6.818], [1.612, 0.306, 12.296], [9.44, 5.14, 6.367], [1.423, 5.681, 8.371], [2.34, 0.419, 6.433], [6.248, 5.052, 12.614], [8.935, 7.883, 5.699], [7.305, 10.165, 7.285], [1.543, 9.412, 10.067], [0.948, 6.13, 15.07], [4.047, 4.688, 8.512], [1.264, 8.144, 6.198], [5.156, 1.198, 7.817], [0.493, 4.634, 6.097], [6.288, 7.791, 9.538], [7.481, 2.874, 11.117], [0.07, 1.049, 10.256], [9.471, 5.82, 7.845], [0.996, 1.225, 6.028], [10.416, 8.448, 5.294], [9.822, 3.712, 12.937], [2.024, 6.709, 5.951], [6.22, 2.295, 5.689], [6.49, 9.203, 6.236], [7.465, 2.416, 8.005], [5.609, 8.139, 7.092], [10.294, 7.094, 10.041], [2.268, 9.375, 5.911], [0.833, 3.545, 10.098], [5.518, 10.246, 5.502], [4.122, 5.827, 21.272], [7.14, 4.802, 13.997], [6.606, 11.076, 19.505], [8.081, 4.076, 20.892], [6.388, 5.601, 15.835], [5.384, 9.225, 17.684], [-0.027, 2.647, 17.621], [1.356, 4.073, 19.506], [4.124, 9.325, 21.269], [6.603, 4.077, 19.509], [9.328, 4.085, 19.304], [4.124, 2.326, 21.27], [5.283, 5.742, 17.635], [5.491, 5.827, 19.799], [4.081, 11.078, 19.312], [3.019, 7.832, 15.49], [5.828, 6.598, 12.576], [1.356, 7.573, 19.508], [1.682, 2.321, 21.32], [9.376, 2.328, 21.258], [7.477, 3.422, 16.243], [0.243, 5.824, 19.791], [4.578, 4.445, 15.519], [6.936, 9.327, 21.32], [1.681, 5.821, 21.321], [5.278, 2.54, 17.555], [0.057, 8.902, 17.457], [4.084, 10.355, 15.678], [9.246, 4.403, 17.254], [0.246, 9.322, 19.789], [4.078, 7.578, 19.314], [2.041, 3.442, 14.488], [3.55, 8.779, 12.898], [4.883, 4.185, 12.706], [2.633, 9.481, 14.49], [0.063, 5.86, 17.654], [6.474, 9.532, 15.956], [0.246, 2.322, 19.788], [6.937, 2.325, 21.319], [1.513, 10.974, 15.986], [5.712, 7.472, 15.658], [3.177, 10.87, 17.346], [1.222, 7.283, 16.578], [1.682, 9.324, 21.32], [9.686, 1.388, 14.993], [6.605, 7.576, 19.51], [1.359, 11.074, 19.503], [8.564, 2.98, 14.19], [2.657, 2.517, 17.047], [10.09, 6.655, 12.69], [9.375, 5.828, 21.265], [3.671, 4.251, 17.304], [9.376, 9.325, 21.26], [8.082, 7.574, 20.893], [4.076, 4.082, 19.314], [9.329, 7.577, 19.304], [6.934, 5.826, 21.322], [2.827, 4.072, 20.898], [8.082, 11.075, 20.89], [5.493, 2.326, 19.798], [9.332, 11.077, 19.304], [2.828, 11.072, 20.896], [2.655, 9.014, 17.634], [3.992, 3.089, 13.997], [9.971, 3.975, 15.438], [4.182, 7.608, 17.175], [2.828, 7.572, 20.898], [5.494, 9.327, 19.798], [0.878, 2.436, 15.865], [7.992, 5.944, 16.852], [2.73, 6.034, 17.348], [10.014, 9.954, 15.863], [6.07, 0.919, 13.148], [8.777, 7.63, 17.51], [8.104, 7.674, 11.372], [5.449, 8.472, 12.805], [1.912, 5.126, 12.012], [0.69, 8.832, 14.806], [0.593, 5.128, 13.482], [8.317, 8.911, 16.007], [3.967, 1.104, 13.144]]}, "run_times": ["melt and quench of 2 cells with the learned potential PET-MAD, 64 runs (153 atoms): 2,410 to 6,810 s each on 4 vCPUs (AMD EPYC, Intel Xeon).", "r²SCAN relaxation, 128 runs (153 atoms): 100 to 807 s each on 16 vCPUs (AMD EPYC, Intel Xeon).", "HSE06 single point, 4 runs (153 atoms): 536 to 932 s each on 16 vCPUs (AMD EPYC, Intel Xeon)."]}